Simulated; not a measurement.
{"formula": "C2H4O2", "space_group": "Pna2_1", "property": "refractive index and optical absorption", "method": {"name": "r²SCAN+rVV10 by independent particles, moved to HSE06's gap, without excitons, local fields, phonons or spin–orbit coupling", "program": "dft", "known_error": "In our tests on three crystals of molecules or rare-gas atoms the refractive index was 6 to 9% too high, partly because their relaxed cells are denser than the measured ones."}, "notes": ["Local fields, which are strong in a molecule or a molecular ion, would lower the index most along its bonds, and can halve the birefringence, though they hardly changed a carbonate's.", "The onsets rest on HSE06's gap, which is too narrow in such crystals, and leave out excitons, which lower a real edge and so take back much of that error, or reverse it. In our two tests, that gap lay 0.3 and 0.4 eV above the measured edge of absorption.", "The remaining notes are on the crystal's structure and ground state.", "In a crystal of molecules, the gap in r²SCAN+rVV10 was typically 35 to 45% narrower than by G₀W₀ in our tests."], "structure": {"cell": {"a": 13.144, "b": 3.784, "c": 5.61}, "sites": [["C", "4a", 0.0899, 0.1118, 0], ["C", "4a", 0.164, 0.1929, 0.1932], ["H", "4a", 0.0279, -0.0458, 0.0742], ["H", "4a", 0.0562, 0.3556, 0.9333], ["H", "4a", 0.1271, -0.0332, 0.8574], ["H", "4a", 0.1809, 0.4456, 0.4869], ["O", "4a", 0.1263, 0.3891, 0.3654], ["O", "4a", 0.2475, 0.5874, 0.6992]], "relaxed_in": "r²SCAN+rVV10", "starting_structure": "a measured one from the Crystallography Open Database"}, "values": {"refractive_index_at_long_wavelengths": 1.52, "electronic_permittivity": 2.32, "refractive_index_at_589_nm": 1.54, "refractive_index_at_589_nm_by_polarisation": {"along a": 1.6, "along b": 1.48, "along c": 1.52}, "birefringence_at_long_wavelengths": 0.117, "birefringence_at_589_nm": 0.123, "abbe_number": 68, "onset_of_direct_absorption_at_1_per_μm_eV": 7.12, "onset_above_band_gap_eV": 0.04, "onset_of_direct_absorption_at_10_per_μm_eV": 8.22, "direct_absorption_at_589_nm_per_μm": 0, "efficiency_of_an_ideal_solar_cell_0.5_μm_thick_by_direct_absorption_percent": 0.0}, "ground_state": {"method": "r²SCAN+rVV10", "program": "dft", "energy_above_hull_meV_per_atom": 109, "magnetic_order": "none"}, "notes_on_the_results": {"notes": ["Every transition is moved up by 1.38 eV, which makes the least direct gap 7.08 eV, as in HSE06. That is also its band gap.", "The transition across r²SCAN+rVV10's least direct gap, at Γ, is forbidden or nearly so: its Kane energy 2|p|²/m is under 0.01 eV. The first transition at that point whose mean Kane energy is 1 eV or more lies 1.06 eV higher.", "Some polarisation reaches 1 per μm at 7.09 eV, and at 7.36 eV all of them do, a spread of 0.26 eV. By axis, it is first reached at 7.27 eV along a, 7.36 eV along b and 7.09 eV along c.", "Up to 14 eV, the mean ε₂, smoothed by 0.1 eV, has peaks of 0.20 at 7.6 eV, 4.4 at 8.6 eV and 2.5 at 10.1 eV.", "The remaining notes are on the crystal's structure and ground state.", "Its volume ends 6% smaller than in the measured structure from which it began. The calculation leaves out thermal and zero-point expansion."]}, "run_times": {"this_property": ["HSE06 single point with band energies (32 atoms, 30 k-points, bands at 7 k-points): 21 s on 16 vCPUs (AMD EPYC).", "r²SCAN+rVV10 single point with independent-particle optics (32 atoms, 64 k-points, 125 bands, k·p interpolation between the k-points): 55 s on 4 vCPUs (AMD EPYC).", "r²SCAN+rVV10 single point with independent-particle optics (32 atoms, 64 k-points, 1 k-point for the optics, 54 empty bands): 12 s on 16 vCPUs (AMD EPYC).", "Together these used 12 vCPU-minutes."]}}